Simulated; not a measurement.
{"formula": "Na9FeMo6O24", "space_group": "R-3", "property": "relaxed structure and formation energy", "method": {"name": "r²SCAN+U (U = 2.5 eV on Fe and 2.7 eV on Mo)", "program": "dft", "known_error": "On oxides and halides with a U in our tests, it missed measured formation enthalpies by 0.03 eV per atom and volumes by 1% on average. Its competing phases and elements may have used any of our builds. Put on one zero, their energies agreed within 0.13 meV per atom in nine of ten, but about one magnetic run in fifty ended in another state."}, "notes": ["The hull is built from a list of measured and predicted phases of these elements, in the same method. Most of those were relaxed by a learned potential and then loosely by DFT, which in a few left the potential's cell as it was.", "The energies of the metals with a U, and of O₂, F₂ and Cl₂, each have a shift that is fitted to measured formation enthalpies.", "A label such as Na1 counts that element's sites, in the structure's order.", "The formation energy is relative to bcc Na, Fe's fitted energy, Mo's fitted energy and O₂'s fitted energy.", "Our list of phases has no other structure of this formula, so none was compared.", "In our tests on oxides, the gap in r²SCAN with a U missed measured ones by 0.5 eV on average, and was about as often too wide as too narrow.", "r²SCAN+U can choose the wrong magnetic order, or give one to a crystal that really has none."], "caution": "Some of these results are doubtful; see the notes after them.", "structure": {"cell": {"a": 14.76, "c": 19.106}, "sites": [["Na", "18f", 0.0295, 0.2378, 0.2467], ["Na", "18f", 0.0299, 0.2378, 0.051], ["Na", "18f", 0.0281, 0.2536, 0.451], ["Fe", "6c", 0, 0, 0.257], ["Mo", "18f", 0.0057, 0.1962, 0.6365], ["Mo", "18f", 0.0324, 0.2069, 0.8549], ["O", "18f", -0.0018, 0.4009, 0.4926], ["O", "18f", 0.0244, 0.6411, 0.9876], ["O", "18f", 0.0548, 0.8272, 0.4464], ["O", "18f", 0.0554, 0.9261, 0.3167], ["O", "18f", 0.0754, 0.2076, 0.9406], ["O", "18f", 0.0702, 0.1336, 0.7973], ["O", "18f", 0.0832, 0.5571, 0.2943], ["O", "18f", 0.0886, 0.5623, 0.8122]], "relaxed_in": "r²SCAN+U (U = 2.5 eV on Fe and 2.7 eV on Mo)", "before_relaxation": {"source": "a calculated one from the Materials Project", "space_group": "R-3", "cell": {"a": 15.104, "c": 19.566}, "sites": [["Na", "18f", 0.0099, 0.2283, 0.2506], ["Na", "18f", 0.0127, 0.2304, 0.0509], ["Na", "18f", 0.0183, 0.2406, 0.45], ["Fe", "6c", 0, 0, 0.2536], ["Mo", "18f", 0.0012, 0.1917, 0.6399], ["Mo", "18f", 0.0165, 0.1979, 0.856], ["O", "18f", 0.0093, 0.3966, 0.4917], ["O", "18f", 0.0213, 0.6335, 0.9887], ["O", "18f", 0.0524, 0.8359, 0.4443], ["O", "18f", 0.0571, 0.9285, 0.3118], ["O", "18f", 0.063, 0.207, 0.9412], ["O", "18f", 0.0639, 0.1308, 0.8017], ["O", "18f", 0.0835, 0.553, 0.3022], ["O", "18f", 0.0857, 0.5475, 0.8101]]}}, "values": {"formation_energy_eV_per_atom": -2.083, "energy_above_hull_meV_per_atom": 19, "band_gap_eV": 3.03, "gap_is_direct": false, "least_direct_gap_eV": 3.27, "density_g_per_cm3": 3.38, "volume_Å3_per_atom": 15.02, "magnetic_order": "ferromagnetic", "kind_of_order_is_decided_in_this_method": false, "net_moment_μB_per_formula_unit": 5.0, "dimensions_of_bonding": 3, "is_polar": false, "nearest_neighbours_Å": {"Mo–O": 1.74, "Fe–O": 2.0, "Na–O": 2.3}, "neighbours": {"Na1": "7 O (6 at 2.31 to 2.66 and 1 at 3.02 Å) [3 more O at 3.60 to 3.69 Å]", "Na2 and Na3": "6 O at 2.30 to 2.80 Å", "Fe": "6 O (3 at 2.00 and 3 at 2.01 Å) [FeO₆ octahedron, angles 85 to 96°]", "Mo1 and Mo2": "4 O at 1.74 to 1.81 Å [MoO₄ tetrahedron, angles 104 to 115°]", "O1, O2 and O8": "1 Mo at 1.75 to 1.78 Å and 3 Na at 2.35 to 2.80 Å", "O3": "1 Mo at 1.76 Å and 3 Na (1 at 2.30, 1 at 2.35 and 1 at 2.66 Å)", "O4 and O6": "1 Mo at 1.80 to 1.81 Å, 1 Fe at 2.00 to 2.01 Å (Mo–O–Fe 134 to 138°) and 1 Na at 2.31 to 2.42 Å", "O5": "1 Mo at 1.75 Å and 2 Na at 2.32 and 2.40 Å", "O7": "1 Mo at 1.74 Å and 3 Na (1 at 2.40, 1 at 2.54 and 1 at 3.02 Å)"}, "shortest_distances_of_other_pairs_Å": {"Na–Na": 2.99, "Na–Mo": 3.24, "Na–Fe": 3.32, "Fe–Mo": 3.51, "Mo–Mo": 3.94}, "lowest_mixture_of_other_formulas": [{"formula": "Na2MoO4", "space_group": "Fd-3m", "share_of_atoms": 0.525, "formation_energy_eV_per_atom": -2.158, "structure_is_from": "the Materials Project"}, {"formula": "Na2Mo2O7", "space_group": "Cmce", "share_of_atoms": 0.412, "formation_energy_eV_per_atom": -2.091, "structure_is_from": "the Materials Project"}, {"formula": "Fe2O3", "space_group": "R-3c", "share_of_atoms": 0.062, "formation_energy_eV_per_atom": -1.703, "structure_is_from": "the Materials Project"}], "energy_above_that_mixture_meV_per_atom": 19}, "notes_on_the_results": {"notes": ["DFT reaches this structure both by itself and after a learned potential has taken the relaxation's first steps. No distortion of lower symmetry was looked for, except any that an order of spins or orbitals brings, so the crystal may be unstable against one.", "Through its 7 O, Na1 shares edges with 5 Na, 1 Fe and 1 Mo, and corners with 5 Mo. Through its 6 O, Na2 shares a face with 1 Na, edges with 2 Na, and corners with 3 Na (Na–O–Na 109 to 132°) and 6 Mo. Through its 6 O, Na3 shares a face with 1 Na, edges with 3 Na and 1 Mo, and corners with 3 Na (Na–O–Na 119 to 132°) and 4 Mo. Through its 6 O, Fe shares edges with 3 Na, and corners with 6 Mo. Through its 4 O, Mo1 shares an edge with 1 Na, and corners with 8 Na and 1 Fe. Through its 4 O, Mo2 shares an edge with 1 Na, and corners with 7 Na and 1 Fe.", "The relaxed crystal is itself among the listed phases, one from the Materials Project, and the Materials Project or the COD lists a sample in its space group.", "The magnetic order is undecided, since the lowest states are too close to rank with confidence. The spins lie 9.0 Å or more apart and hardly couple, so they would be paramagnetic at all but the lowest temperatures.", "Occupations of the d shells' natural orbitals, out of 1 for each spin, with U = 2.5 eV on Fe and 2.7 eV on Mo: Fe, majority 0.99 × 5 and minority 0.24 × 2, 0.09 × 2, 0.08; Mo1, 0.41 × 2, 0.40, 0.39 × 2 in both spins; Mo2, majority 0.41 × 2, 0.40 × 2, 0.39 and minority 0.41 × 2, 0.40 × 2, 0.38.", "The band gap runs from the top of the valence bands at a point near k = (0.22, 0, 0.39) in the majority spin to the bottom of the conduction bands at a point near k = (0, 0, 1.1) in the other. At their nearest, the two edges' k-points lie 0.26 Å⁻¹ apart. The least direct gap within one spin lies at a point near k = (0.44, −0.33, 0.11). Here k is in the reciprocal axes of the conventional cell."]}, "run_times": {"relaxation_and_ground_state": ["The learned potential PET-OMat, first guess at the structure, which DFT may not use (80 atoms): 21 s on 4 vCPUs (AMD EPYC).", "r²SCAN+U single point, 15 runs: from 8 s (80 atoms, 9 k-points, light settings) to 2.9 min (160 atoms, 4 k-points, spin-polarised, light settings) on 16 vCPUs, summing to 12 min.", "r²SCAN+U relaxation, 2 runs (80 atoms, spin-polarised, 8 steps): 36 s (9 k-points) and 83 s (3×3×3 k-mesh) on 16 vCPUs (AMD EPYC).", "r²SCAN+U single point with band energies, 2 runs (80 atoms, 32 k-points, spin-polarised): 71 s (bands at 30 k-points) and 98 s (bands at 45 k-points) on 16 vCPUs (AMD EPYC).", "Together these used 4.5 vCPU-hours."]}}